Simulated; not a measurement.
{"formula": "Mg2Mo3O8", "space_group": "P6_3mc", "property": "point defect", "of": {"defect": "Cr on Mg's site", "site": ["Mg", "2b", "1/3", "2/3", 0.4355]}, "method": {"name": "r²SCAN supercell at one k-point, searched from several starting structures in PBEsol, corrected for its size, and set against HSE06's band edges", "program": "VASP 6.6.1, with our DFT code for the band edges and the permittivity, and pydefect 0.10.1 for the correction", "known_error": "Twenty-nine levels of Ti to Cu, nearly all in tetrahedral semiconductors, were 0.2 eV from measured ones on average, but both in gaps of over 3.5 eV were 0.8 too high; formation energies were 0.5 eV off for Schottky and Frenkel pairs, nearly all in halides, and a like calculation of neutral oxygen vacancies was 0.8 eV off."}, "notes": ["Only the nearest neighbours are listed, so longer bonds may be left out. In such a compound of Mo, HSE06's gap may be too wide as well as too narrow, and the levels' depths err with it. The edges' error also passes into the formation energies of charged states, and of those with a shallow or localised carrier.", "The remaining notes are on the crystal's structure and ground state.", "The gap in r²SCAN is typically 20 to 30% too narrow, by our tests."], "caution": "Some of these results are doubtful; see the notes after them.", "structure": {"cell": {"a": 5.754, "c": 9.923}, "sites": [["Mg", "2b", "1/3", "2/3", 0], ["Mg", "2b", "1/3", "2/3", 0.4355], ["Mo", "6c", 0.1455, 0.8545, 0.6968], ["O", "2a", 0, 0, 0.0543], ["O", "2b", "1/3", "2/3", 0.8024], ["O", "6c", 0.1674, 0.8326, 0.3138], ["O", "6c", 0.4875, 0.5125, 0.5806]], "relaxed_in": "r²SCAN", "starting_structure": "a measured one from the Crystallography Open Database"}, "values": {"host_band_gap_eV": 2.98, "stable_charges": [1, 0], "further_charges_may_be_stable": true, "transition_levels": [{"charges": "+1/0", "above_valence_band_eV": 2.34, "below_conduction_band_eV": 0.64}], "formation_energy_with_fermi_level_at_valence_band_top_eV": {"+1": -1.92, "0": 0.42}, "formation_energy_with_fermi_level_in_mid_gap_eV": -0.42, "growth_for_these_energies": {"favours_the_defect": "most", "chemical_potentials_from_elements_at_0_K_eV": {"Cr": -1.34, "Mg": -3.15}, "in_equilibrium_with": ["elemental Mo", "solid MoO₂ from the Materials Project", "solid Cr₂O₃ from the Materials Project"]}, "unpaired_electrons": {"+1": 3, "0": 2}, "capture_of_a_carrier": {"charge_before": 0, "captures": "hole", "zero_phonon_line_eV": 2.34, "relaxation_energy_eV": 0.23, "mean_phonon_energy_meV": 81, "huang_rhys_factor": 2.9, "classical_barrier_to_nonradiative_capture_eV": 4.83, "emission_peak_if_radiative_eV": 2.11, "emission_width_at_300_K_eV": 0.34}}, "ground_state": {"method": "r²SCAN", "program": "our DFT code", "energy_above_hull_meV_per_atom": 0, "magnetic_order": "none"}, "notes_on_the_results": {"notes": ["Charges from +4 to 0 were calculated, in a supercell of 78 atoms whose images lie 9.9 Å apart. There, at one mean-value k-point, away from Γ, VASP relaxed 26 defect structures with PBEsol, and then, with r²SCAN, the best at each charge that the defect held. A relaxation stops, often at its first step in the second functional, once it is predicted to gain under 4 meV more in the first or 8 meV in the second, and that gain is counted. One that runs out of steps may have up to 50 meV left. The size correction (after Kumagai and Oba) uses a static permittivity of 6.8 to 13.8 by axis. Of two sites it is on the one that is lowest at a charge of +4, by 0.12 eV in PBEsol. Its other charges were started only there, and on another site its levels may differ.", "Aligned by the mean electrostatic potential, HSE06's valence-band top lies 0.58 eV below r²SCAN's, and its conduction-band bottom 0.41 eV above r²SCAN's, whose gap is 1.99 eV with the supercell's settings. Unless it is said below, a deep level stays put while those edges move, so its depth changes by that edge's shift.", "It isn't clear whether one of its orbitals shifts with a band edge from r²SCAN to HSE06, which leaves its deepest level unsettled.", "At a charge of +1, with three unpaired electrons and 92% of the atoms' spin on one Cr, it has 6 O at 1.98 to 2.01 Å, where Mg had 6 O at 2.05 to 2.11 Å. At a charge of 0, with two unpaired electrons and 72% of the atoms' spin on one Cr, it has 6 O at 1.95 to 2.04 Å, where Mg had 6 O at 2.05 to 2.11 Å.", "At a charge of 0 the defect can capture a hole from the valence-band top, which frees 2.34 eV. The atoms then move, by 0.5 amu^½ Å in mass-weighted distance, and give 0.23 eV to phonons, so the emission peaks at 2.11 eV. Of that relaxation, 0.12 eV is the correction for the cell's size, mostly for the ions' polarisation beyond it. The motion and its forces are only those within the cell. By the forces that set off that motion, the phonons' mean energy is 81 meV, and so the Huang–Rhys factor is 2.9. That makes the band 0.32 eV wide at half its height in the cold, and 0.34 eV at 300 K. The two states' parabolas cross 4.8 eV up, which is the classical barrier to capture without light. Any error in HSE06's gap passes into these energies. Stiff modes rule the phonons' mean energy, so the Huang–Rhys factor is a lower bound. This isn't the light of a transition within Cr's own d or f shells, which wasn't calculated. The hole is taken from its band's edge, though by this method it first traps itself in this crystal, by 0.61 eV, which would lower the zero-phonon line by as much. In our tests in GaN, this method's emission peaks were 0.15 to 0.9 eV too low.", "Where Cr has a partly filled d or f shell, its levels are less sure, since r²SCAN misplaces such a shell. No run was made at a negative charge, since the search stops where PBEsol shows no level of the defect's own for more electrons, so such a state isn't ruled out.", "These numbers aren't settled, and are only for information. With the Fermi level at the valence-band top, the formation energy came out at −1.86 eV at a charge of +4.", "O₂ is taken as no richer than at 1000 K and 1 bar, and all else is at 0 K. With the Fermi level less than 1.92 eV above the valence-band top its energy is below zero, so it would form until it had pushed the Fermi level back."]}, "run_times": {"this_property": ["Our DFT code, r²SCAN single point (26 atoms, 48 k-points): 14 s on 4 vCPUs (Intel Xeon).", "Our DFT code, HSE06 single point with band energies (26 atoms, 48 k-points, bands at 1 k-point): 59 s on 16 vCPUs (AMD EPYC).", "Our DFT code, r²SCAN single point with band energies (26 atoms, 75 k-points, bands at 4 k-points): 21 s on 4 vCPUs (Intel Xeon).", "Our DFT code, r²SCAN DFPT Γ-point phonons, permittivity and Born charges with their ground state (26 atoms, 75 k-points, further k-points of its own for the field's response): 3.0 min on 16 vCPUs (Intel Xeon).", "pydefect, finite-size charge corrections, 25 runs: 2 to 3 s each on 4 vCPUs, summing to 67 s.", "Its runs, timed or not, include those on the perfect crystal, and any on an element, but not those behind its hull of competing phases."]}}